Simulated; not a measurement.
{"formula": "BaIrO3", "space_group": "C2/m", "property": "core-level shift in X-ray photoemission", "of": {"line": "O 1s", "reference": "IrO₂, in space group 136"}, "method": {"name": "r²SCAN without spin–orbit coupling, with a core electron lifted to the Fermi level on one atom in a supercell of 90 atoms, and the valence electrons relaxed (ΔSCF). Our own script subtracts the reference crystal's result", "program": "VASP 6.6.1", "known_error": "Our only tests on magnets were ten lines of Fe, Co, Ni, NiO, Co₃Sn₂S₂, CuBi₂O₄ and VN (to which r²SCAN gives moments), of which divalent Cu's lay 1.5 eV below the measured one, and the others from 0.7 below to 0.4 above, while in ionic oxides without moments most lines were about 1 eV too high."}, "notes": ["The spins were started in the crystal's antiferromagnetic order. The reference, IrO₂, is calculated with no moments allowed, so any shift includes what the moments themselves do.", "The sites of O are numbered as the structure lists them, and a value without a site is the mean over its atoms.", "A positive shift is a higher binding energy than the reference's. The initial-state part is from the level's depth in the ground state, and the screening part is positive where the hole is screened less well than in the reference. Satellites, vibrations and surfaces are left out.", "The level's depth is from the crystal's own cell, and the screening part from two runs of the supercell with the same settings, with the hole and without. There the hole's atom is a species of its own, and the others may have softer PAW files.", "The reference was calculated at its measured structure.", "The remaining notes are on the crystal's structure and ground state.", "A real form can lie above another if it is made at high pressure or temperature. DFT can also misrank two forms, as r²SCAN puts rutile above anatase, and hcp Co above bcc.", "Without a U, r²SCAN can turn an insulating oxide or halide with moments into a metal.", "r²SCAN can give a metal moments that are too large, or that the real one lacks, and can choose the wrong order."], "caution": "Some of these results are doubtful; see the notes after them.", "structure": {"cell": {"a": 10.096, "b": 5.751, "c": 14.898, "beta": 103.36}, "sites": [["Ba", "4i", 0.1342, 0, 0.4265], ["Ba", "4i", 0.2709, 0, 0.7482], ["Ba", "4i", 0.3523, 0, 0.0763], ["Ir", "2a", 0, 0, 0], ["Ir", "2d", 0, 0.5, 0.5], ["Ir", "4i", 0.036, 0, 0.1742], ["Ir", "4i", 0.422, 0, 0.3257], ["O", "4i", 0.1428, 0, 0.9242], ["O", "4i", 0.2139, 0, 0.2705], ["O", "4i", 0.3856, 0, 0.5962], ["O", "8j", 0.0476, 0.2512, 0.762], ["O", "8j", 0.1024, 0.2313, 0.0938], ["O", "8j", 0.1141, 0.2602, 0.5837]], "relaxed_in": "r²SCAN", "starting_structure": "a measured one from the Crystallography Open Database"}, "values": {"binding_energy_from_the_fermi_level_eV": 529.29, "binding_energy_shift_eV": -0.71, "initial_state_part_eV": -0.98, "screening_part_eV": 0.27, "binding_energy_from_the_fermi_level_by_site_eV": {"O1": 529.29, "O2": 528.98, "O3": 529.54, "O4": 529.04, "O5": 529.46, "O6": 529.4}, "binding_energy_shift_by_site_eV": {"O1": -0.71, "O2": -1.02, "O3": -0.46, "O4": -0.96, "O5": -0.54, "O6": -0.6}, "initial_state_part_by_site_eV": {"O1": -1.08, "O2": -1.4, "O3": -0.8, "O4": -1.07, "O5": -0.77, "O6": -0.93}, "screening_part_by_site_eV": {"O1": 0.37, "O2": 0.38, "O3": 0.34, "O4": 0.11, "O5": 0.23, "O6": 0.33}, "counted_from": "the Fermi level", "reference_counted_from": "the Fermi level"}, "ground_state": {"method": "r²SCAN", "program": "our DFT code", "energy_above_hull_meV_per_atom": 11, "magnetic_order": "antiferromagnetic", "kind_of_order_is_decided_in_this_method": false}, "notes_on_the_results": {"notes": ["A magnetic oxide or halide that has no gap here may be a false metal, whose orbitals can rearrange throughout the supercell once the hole lowers the symmetry, and so make the hole too cheap. A cell of 30 atoms gives the same cost within 0.1 eV, which shows no sign of such a rearrangement. It doesn't tell whether the real crystal has a gap.", "The remaining notes are on the crystal's structure and ground state.", "The crystal lies 11 meV per atom above another structure of this formula, one from our own calculations in space group Pnma.", "The magnetic order is undecided, since the lowest states are too close to rank with confidence."]}, "run_times": {"this_property": ["VASP, r²SCAN ground state with its core levels, 2 runs: 61 s (6 atoms, 1,408 k-points) and 48 min (30 atoms, 243 k-points, spin-polarised) on 16 vCPUs (AMD EPYC).", "VASP, r²SCAN ΔSCF core-level binding energy from a ground state and a core-hole run, 13 runs: from 12 min (30 atoms, 54 k-points, spin-polarised) to 3.3 h (90 atoms, 18 k-points, spin-polarised) on 16 vCPUs, summing to 16 h.", "Together these used 263 vCPU-hours.", "Its runs, timed or not, include those on its reference."]}}